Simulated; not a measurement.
{"formula": "Ba2NiPuO6", "space_group": "Fm-3m", "property": "relaxed structure and formation energy", "method": {"name": "r²SCAN+U (U = 2.4 eV on Ni and 1 eV on Pu)", "program": "dft", "known_error": "On 18 oxides and halides of Np and Pu in our tests, each left out of the fit of its elements' energies, it missed measured formation enthalpies by 0.04 eV per atom on average, but, partly against estimated enthalpies, it put some halides 0.05 to 0.27 too low."}, "notes": ["A learned potential took the relaxation's first steps, and DFT finished it. No distortion of lower symmetry was looked for, except any that an order of spins or orbitals brings, so the crystal may be unstable against one.", "The values with spin–orbit coupling rest on a further run, with no atom moved and the spins started along c. All the others leave it out.", "The hull is built from a list of measured and predicted phases of these elements, in the same method. Most of those were relaxed by a learned potential and then loosely by DFT, which in a few left the potential's cell as it was.", "The energies of the metals with a U, and of O₂, F₂ and Cl₂, each have a shift that is fitted to measured formation enthalpies.", "The density takes Pu's mass number as 244.", "The formation energy is relative to bcc Ba, Ni's fitted energy, Pu's fitted energy and O₂'s fitted energy.", "Our list of phases has no other structure of this formula, so none was compared.", "The moments on plutonium are the spins alone, without the orbital moment, which opposes the spin and is usually as large or larger. The real moments on plutonium, and their order, may be quite different, or they may vanish.", "Plutonium has no stable isotope, so this crystal is radioactive.", "The formation energy isn't corrected for spin–orbit coupling.", "In our tests on oxides, the gap in r²SCAN with a U missed measured ones by 0.5 eV on average, and was about as often too wide as too narrow.", "r²SCAN+U can choose the wrong magnetic order, or give one to a crystal that really has none."], "caution": "Some of these results are doubtful; see the notes after them.", "values": {"formation_energy_eV_per_atom": -2.696, "energy_above_hull_meV_per_atom": 0, "band_gap_eV": 0.89, "gap_is_direct": false, "least_direct_gap_eV": 1.19, "density_g_per_cm3": 7.84, "volume_Å3_per_atom": 14.25, "magnetic_order": "ferromagnetic", "kind_of_order_is_decided_in_this_method": true, "net_moment_μB_per_formula_unit": 4.0, "band_gap_with_spin_orbit_eV": 0.89, "dimensions_of_bonding": 3, "is_polar": false, "nearest_neighbours_Å": {"Ni–O": 2.07, "Pu–O": 2.07, "Ba–O": 2.93}, "neighbours": {"Ba": "12 O at 2.93 Å [BaO₁₂ cuboctahedron]", "Ni": "6 O at 2.07 Å [NiO₆ octahedron]", "Pu": "6 O at 2.07 Å [PuO₆ octahedron]", "O": "1 Pu at 2.07 Å, 1 Ni at 2.07 Å and 4 Ba at 2.93 Å"}, "shortest_distances_of_other_pairs_Å": {"Ba–Ni": 3.59, "Ba–Pu": 3.59}, "lowest_mixture_of_other_formulas": [{"formula": "Ba2PuO5", "space_group": "C2/c", "share_of_atoms": 0.8, "formation_energy_eV_per_atom": -3.037, "structure_is_from": "Alexandria"}, {"formula": "NiO", "space_group": "Fm-3m", "share_of_atoms": 0.2, "formation_energy_eV_per_atom": -1.234, "structure_is_from": "the Materials Project"}], "energy_above_that_mixture_meV_per_atom": -20}, "structure": {"cell": {"a": 8.292}, "sites": [["Ba", "8c", 0.25, 0.25, 0.25], ["Ni", "4a", 0, 0, 0], ["Pu", "4b", 0.5, 0.5, 0.5], ["O", "24e", 0.2502, 0, 0]], "relaxed_in": "r²SCAN+U (U = 2.4 eV on Ni and 1 eV on Pu)", "before_relaxation": {"source": "a calculated one from the Alexandria database", "space_group": "Fm-3m", "cell": {"a": 8.381}, "sites": [["Ba", "8c", 0.25, 0.25, 0.25], ["Ni", "4a", 0, 0, 0], ["Pu", "4b", 0.5, 0.5, 0.5], ["O", "24e", 0.252, 0, 0]]}}, "notes_on_the_results": {"notes": ["Through its 12 O, Ba shares faces with 6 Ba, 4 Ni and 4 Pu, and corners with 12 Ba. Through its 6 O, Ni shares faces with 8 Ba, and corners with 6 Pu. Through its 6 O, Pu shares faces with 8 Ba, and corners with 6 Ni.", "The relaxed crystal is itself among the listed phases, one built by analogy with a form of Ba₂NiUO₆.", "An order of the f orbitals strains the crystal by up to 0.5%, which is averaged out in the structure that is given.", "Occupations of the d and f shells' natural orbitals, out of 1 for each spin, with U = 2.4 eV on Ni and 1 eV on Pu: Ni, majority 1.00 × 2, 0.99, 0.97 × 2 and minority 0.99 × 3, 0.16 × 2; Pu, majority 0.99, 0.98, 0.52 × 2, 0.37, 0.20 × 2 and minority 0.23, 0.22 × 2, 0.15 × 2, 0.10, 0.00. These 5f orbitals are found without spin–orbit coupling, which would mix them, so the real states are combinations of them.", "The electrons with a U may settle in several states, and this is the lowest that a search found in this cell. The orbitals with a U have less symmetry than the starting structure, and the atoms were free to follow.", "Both edges of the gap belong to the majority spin. The least direct gap within one spin lies at L."]}, "run_times": {"relaxation_and_ground_state": ["The learned potential PET-OMat, first guess at the structure, which DFT may not use (10 atoms): 8 s on 4 vCPUs (AMD EPYC).", "r²SCAN+U single point, 17 runs: from 11 s (10 atoms, 108 k-points, light settings) to 68 s (10 atoms, 400 k-points, spin-polarised) on 4 vCPUs (Intel Xeon), summing to 8.7 min.", "r²SCAN+U single point, 4 runs (spin-polarised, light settings): from 14 s (20 atoms, 54 k-points) to 54 s (40 atoms, 32 k-points) on 16 vCPUs (Intel Xeon), summing to 1.7 min.", "r²SCAN+U search for the lowest filling of the orbitals, 3 runs (10 atoms, 16 k-points, spin-polarised, light settings): 10 s to 1.9 min each on 4 vCPUs (Intel Xeon), summing to 3.8 min.", "r²SCAN+U relaxation (10 atoms, 5×5×5 k-mesh, spin-polarised, 7 steps): 2.5 min on 4 vCPUs (Intel Xeon).", "r²SCAN+U relaxation, 8 runs (spin-polarised): from 17 s (10 atoms, 320 k-points, 2 steps) to 14 min (40 atoms, 18 k-points, 17 steps) on 16 vCPUs, summing to 26 min.", "r²SCAN+U single point with band energies, 3 runs (10 atoms, 8×8×8 k-mesh, spin-polarised): from 19 s (bands at 22 k-points) to 29 s (bands at 103 k-points) on 16 vCPUs (Intel Xeon), summing to 69 s.", "r²SCAN+U single point with band energies (10 atoms, 108 k-points, bands at 17 k-points, spin-polarised): 34 s on 4 vCPUs (Intel Xeon).", "r²SCAN+U+SOC single point with band energies (10 atoms, 108 k-points, bands at 17 k-points): 30 s on 16 vCPUs (AMD EPYC).", "Together these used 9.0 vCPU-hours."]}}